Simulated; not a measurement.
{"film": "NiSi2", "face": "NiSi₂(111)", "precursor": "Ni(EtCp)2", "co_reactants": ["SiH4", "H2"], "abbreviations": {"EtCpH": "1-ethylcyclopentadiene, C7H10", "EtCp": "ethylcyclopentadienyl, C7H9"}, "about": "A calculated cycle of thermal atomic layer deposition (ALD), in growth on one face of the film itself, so it says nothing of nucleation on another material. Its values are calculated, and use a measurement only where they say so. The precursor and the process may never have been tried, and volatility wasn't calculated. * marks an adsorbed species, (g) a gas and (s) a solid. Formulas show which atoms are joined, and no multiple bonds.", "caveat": "In rev-vdW-DF2's tests of this slab with Cl, CO and an adatom, a finer k-mesh than the energies' moved an energy of adsorption by up to 0.02 eV (2.5%), a wider cell (where the site was the same) by 0.009 eV (1.1%), and more held layers by 0.01 eV (1.2%), where the percentages are of those energies' mean size.", "series": ["Thermal ALD on NiSi₂(111) with SiH4 and then H2, in which the metal's precursor changes", "Thermal ALD on NiSi₂(111) from Ni(EtCp)2, in which the co-reactant changes", "Thermal ALD from Ni(EtCp)2 and SiH4 and then H2, in which the film or its face changes"], "conditions": "Ni(EtCp)2 at 10 Pa for 2 s, then SiH4 at 100 Pa for 10 s, then H2 at 100 Pa for 10 s, each followed by 5 s in vacuum.", "method": {"slab": "The slab was cut from the crystal at rev-vdW-DF2's lattice (a = 5.437 Å), and is 10.9 Å thick, with its lowest 50% of atoms held and Si outermost. In rev-vdW-DF2 it had the lowest surface energy of 18 endings of 9 low-index faces that aren't polar, each in its smallest cell, at chemical potentials midway between those of the film's equilibria with its two neighbouring solids.", "dft": "Plane-wave PAW DFT in our DFT code. Each adsorbed fragment and each step was calculated alone on a slab about 11 to 14 Å wide. Learned potentials proposed poses and paths, and rev-vdW-DF2 gave the structures and the adsorbates' harmonic vibrations. r²SCAN+rVV10, optB88-vdW and RPBE are single points on those. optB88-vdW is close kin to rev-vdW-DF2, so their agreement shows little. RPBE has no dispersion, and can leave a molecule unbound on those structures, which acts as a false barrier to its landing, so its kinetics means little for bulky precursors.", "network": "The steps were listed by rule: the loss of each ligand, the scissions of small fragments, chosen transfers of H and of ligands, and the ways to volatile products. A step outside that list may be faster. A metal complex or silane that any of our cycles doses is taken only in the pose in which it lands, even where a step makes it on the face. Some have a form that is lower by 0.2 to about 2 eV, so such a step can be far too slow. A larger ligand breaks down only by the one or two routes that a rough search with the learned potential PET-MAD found easiest, and takes H in one order. That choice matters: for one Ru precursor, adding other cycles' carbon fragments cut the growth 7 to 600 times, and the precursor's own deposition thousands of times.", "rates": "Harmonic transition-state theory, on the adsorbates' own modes less a saddle's lowest, with those under 50 cm⁻¹ raised to that, and ideal gases with their full entropy. There's no tunnelling, and equivalent paths count once. Diffusion and a molecule's landing in its adsorbed state are assumed to have no barrier. An atom joins or leaves a solid, with no barrier, as a bare adatom. On a flat face a lone one usually lies well above the solid, so the last ligand may leave more easily at a real step or island. A metal atom can also do so with one of the face's O, as at a kink, and in a further run with one halogen. Either can give etching, which may or may not be real. Where DFT's layers of a compound film's own elements, or of Al or Zn, gather into islands, atoms also pass straight between those and the solids, which can speed etching as well as growth, though a step's values are a lone adatom's. Other atoms first have to leave theirs.", "simulation": "Our own mean-field rate equations, with 15 sites a nm² and nothing fitted to measurements, ran from the clean face for up to 100 cycles. Residues can go on building up for thousands, so even a growth that isn't marked as still changing may later fall, or stop. By-products never return, one with a metal, Si or B but no C or H leaves no faster than its vapour pressure in that functional allows (where it isn't also a reactant, and the calculated solids and 100 Pa of O2 can make it up; RPBE's is often many powers of ten above the others', and can give false etching), and the face keeps its structure. In a cycle, residues stay on top and block the face, and a solid that their chemical potentials favour is only noted. The precursor was also run by itself, on the steps that all its cycles on this face share, and once more with its metal's carbides, nitrides, oxides and phosphides free to grow and one atomic layer of the film within reach. Any carbon of its own can also become graphite, with no barrier, in a third such run, and in no other. In those three its own O, and its N except on a nitride, are crowded as its other fragments are. No other solid has a surface of its own, so the model can miss the growth of an oxide that ends a real window. The cycles ended sooner only where they repeated exactly, or were very slow to integrate. Any others are marked as still changing if their deposit varied by over 5% plus 0.005 atoms a nm² in the last 30, unless they swing. A swing's mean can depend on the time steps. The metal and each calculated compound of the film's two elements can grow, with no barrier to nucleation or to mixing, though a bare metal atom reaches a compound only through its pure solid, and one atomic layer of the earlier film can react in each cycle, or in the whole of a reactant's run by itself. Many windows rest on that depth. Si or B that nothing takes up stays adsorbed, so its dose limits itself by assumption. Bare foreign adatoms that are under 1e-20 a site name no solid, unless the face also holds islands of them, or bare carbon chains.", "crowding": "A fragment's binding weakens as in DFT's layers of it, or of one with the same two or more atoms other than H, and steeply beyond the densest, which a small cell can make too sharp for a large ligand. Any other, and NH3, is raised by the layer's spreading pressure times its van der Waals footprint, and if it's volatile by at most its binding. Any attraction in DFT's layers is left out, unless single atoms gather into islands. A gas with a calculated vapour pressure counts as volatile above 1e-4 Pa, a sharp switch that can itself start or stop the growth. Only this cycle's own layers lend their curves, so another cycle on this face may crowd the same fragment differently. A molecule that may lie on top of the layer takes almost no room, so one that evaporates slowly can pile up past a layer. A metal complex's saddle is raised as its reactants are, and any other by the mean of its two sides. There are no hydrogen bonds between unlike species, so NH3 and H2O are hindered too much. In 5678 of our rev-vdW-DF2 calculations of a fragment or a saddle in a layer of another, made after this rule was chosen, the mean rise was 0.52 eV, and 0.80 eV by this rule, whose mean error was 0.50 eV (77% of the rises' mean size). 40% of those layers were of O, CO, Cl or F, and 75% on pure metals. A full layer can jam, since a step's products need their whole size in it, which can give a false lack of growth. Growth can be very sensitive to those sizes: making one residue 7% smaller cut one cycle's a hundredfold, and giving fragments that differ only in H their own sizes, in place of one, moved some onsets by over 200 K, in several functionals alike. The model also assumes that H crowds only H, that bare metal atoms crowd only each other, that a co-reactant's own O, N, halogen, Si, B, Al or Zn species crowd only each other (but for O beside a halide or oxide precursor), and that all the rest crowd each other. In DFT's layers those groups do crowd each other. The assumption stands in for a real layer's defects and for reactions on top of it, so the groups' amounts can add up to more than a real face holds. One further run has a single group. Where a layer was calculated in two cells, and its lone fragment binds more strongly in the wider one than in the narrower, that gain is left out, as is any smaller repulsion."}, "checks_against_measurements": ["This model missed our pass mark against published processes (70% of each outcome right, and temperatures within 50 K, better than guessing their median and 75% in order). So did an earlier version, whose cases guided its changes. It ran at its own doses, on flat faces, and is fitted to no case, but wasn't built blind to any. Growth counted, self-limited or not, at any temperature that the paper tried, unless one foreign solid stayed favoured. The figures are rev-vdW-DF2's. Its new cases are too few for a pass. Of 6 processes that grew the metal, it grew it in 3, but all of those are just old cases with one more dose. In 6 that grew an oxide or a nitride, it grew no metal, but nothing else either. For 7 precursors, its temperatures of decomposition were a mean 219 K from the published ones (42% of the absolute temperature; +162 K with its sign), or 120 K (23%; +40 K) if their carbon can become graphite, against 85 K for guessing their median. Many of the published ones are only upper bounds, and one is disputed. On the old cases, which are no test of the changes, it grew the metal in 19 of the 24 that did (RPBE in 4, and rev-vdW-DF2 in 2 if every adsorbate crowds every other), and wrongly in 3 of the 11 that didn't. It was off by 78 K (16%; +58 K) in 18 lowest reported temperatures of growth, against 47 K for guessing, and by 267 K (50%; +255 K) in 8 of decomposition, or 126 K (24%; +37 K) with graphite, against 86 K. Temperatures outside 50 to 650 °C count as those ends, and without graphite 9 of the 15 precursors didn't decompose below 650 °C. Most of the processes that grew the metal burn the ligands of Ru, Rh or Ir, and none confirms the model's growth from a chloride, or of a silicide or an aluminide.", "Against the tabulated enthalpies of 26 whole reactions of 12 precursors (halides, carbonyls and RuO₄), for each molecule of precursor, the mean absolute error was 1.57 eV (47% of the mean size) in rev-vdW-DF2, 1.59 (47%) in r²SCAN+rVV10, 1.94 (57%) in optB88-vdW and 1.76 (52%) in RPBE. Every one was too far uphill in every method, so the methods' spread doesn't show this error. VASP repeated three of them in all but RPBE, and was a further 0.05 to 0.36 eV uphill (2% to 13% of the error). In rev-vdW-DF2, 93 differences between them of over 0.3 eV (5.1 on average) were 15% off, and 95% had the right sign. So rev-vdW-DF2 missed our pass mark (0.5 eV and 15%). For 3 that burn two precursors' ligands, the mean absolute error was 5.53 eV (8.9% of the mean size) in rev-vdW-DF2, 4.46 (7.1%) in r²SCAN+rVV10, 5.67 (9.1%) in optB88-vdW and 4.88 (7.8%) in RPBE. So rev-vdW-DF2 missed our pass mark (the same).", "Against 15 barriers of small molecules on Ru, Rh, Ir and NiAl, derived from measurements (three are those of functionals that match molecular beams, one of them RPBE), the mean absolute error was 0.41 eV (46% of the mean size) in rev-vdW-DF2, 0.50 (55%) in r²SCAN+rVV10, 0.35 (39%) in optB88-vdW and 0.16 (18%) in RPBE. On average rev-vdW-DF2 put the 7 from the gas 0.56 eV (77%) too low, the 5 splittings on the surface 0.29 eV (31%) too low and the 3 recombinations 0.28 eV (22%) too high. In rev-vdW-DF2, 29 differences between them of over 0.2 eV (0.87 on average) were 58% off, and 86% had the right sign. So rev-vdW-DF2 missed our pass mark (0.2 eV and 25%, with differences under 50% off and 85% right in sign). RPBE met it. Trends between faces are barely tested. No measured case had a halogen, a precursor or a large ligand, or was on Mo or a silicide.", "Against 9 binding energies of H, O and small molecules on Ru, Rh and Ir, derived from measurements, the mean absolute error was 0.33 eV (29% of the mean size) in rev-vdW-DF2, 0.49 (43%) in r²SCAN+rVV10, 0.33 (29%) in optB88-vdW and 0.29 (25%) in RPBE. In rev-vdW-DF2, all of them were too strong. RPBE's error is mostly that of NH₃ and two alkanes, which it binds too weakly or not at all. In rev-vdW-DF2, 7 differences between them of over 0.2 eV (0.61 on average) were 25% off, and 100% had the right sign. So rev-vdW-DF2 missed our pass mark (0.2 eV and 25%, with differences under 50% off and 85% right in sign). Trends between faces are barely tested. No measured case had a halogen, a precursor or a large ligand, or was on Mo or a compound."], "this_network": {"fragments": 61, "steps": {"with a saddle": 73, "with no saddle on their lowest proposed path": 2, "with an estimated top": 3}, "layers": 11}, "how_steps_are_given": "Each functional's list is the reaction energy and the barrier (electronic, in eV), and log10 of the rate constant per second at 200, 300 and 400 °C. All are for the bare face, and count from reactants that lie apart, so crowding changes them. A rate is the constant times each reactant's coverage, and a landing's is for one site at its dose's pressure. The bonds and the prefactor are rev-vdW-DF2's, and the prefactor goes with the electronic barrier at 300 °C. The lists of fastest steps rank only scissions, chosen transfers and desorption, and not additions or most other reverse steps, which may be faster.", "cycle": {"simulation": "rev-vdW-DF2's at 150 °C", "outcome": "unlimited growth, off the film's composition", "its last cycle's balance for each Ni atom, to two figures, without traces but with side reactions, which an endless supply of gas can make huge": "Ni(EtCp)2(g) + 0.078 SiH4(g) → 0.018 Ni3Si(s) + 0.79 Ni(s) + 2 cyclo[C(CHCH3)CHCHCHCH](g) + 1.1 H2(g)", "route": "One closed route along that cycle's net flows, for one unit of Ni. Others run beside it, so its net reaction needn't be the balance. On balance this route takes up no SiH4 and H2.", "net": {"reaction": "Ni(EtCp)2(g) → Ni(s) + 2 cyclo[C(CHCH3)CHCHCHCH](g) + H2(g)", "electronic energy, and free energy at 200, 300 and 400 °C with each gas at 1 bar, in eV": {"rev-vdW-DF2": [1.43, -0.26, -0.55, -0.84], "r²SCAN+rVV10": [2.06, 0.37, 0.08, -0.21], "optB88-vdW": [1.38, -0.32, -0.61, -0.9], "RPBE": [1.06, -0.63, -0.93, -1.22]}, "agreement": "The functionals disagree on the sign at 300 °C, where they differ by up to 1.01 eV, or 186% of its mean size.", "by_other_methods": {"about": "Enthalpy at 298 K, partly from measurement. The gases and the solid's free atoms are in each method, in Gaussians, with rev-vdW-DF2's vibrations. The atoms condense by their elements' measured enthalpies of sublimation (CRC Handbook, 2000), and a compound forms from its elements in rev-vdW-DF2. It has no spin–orbit coupling, whose lowering of a heavy atom would put deposition further downhill. No rate or simulation uses it. Against the tabulated enthalpies of 12 reductions of gaseous halides and oxides by H₂, the mean absolute error was 0.46 eV (20% of the mean size) in ωB97M-V, 0.55 (23%) in ωB97M(2) and 0.35 (15%) in CCSD(T). So ωB97M-V missed our pass mark (0.5 eV and 15%). On the 26 reactions by which the slabs' methods were checked, the mean absolute error was 0.72 eV (21% of the mean size) in ωB97M-V, 0.85 (25%) in ωB97M(2) and 0.32 (9.4%) in CCSD(T). On the 3 that burn ligands, the mean absolute error was 1.68 eV (2.7% of the mean size) in ωB97M-V, 1.68 (2.7%) in ωB97M(2) and 0.32 (2.1%) in CCSD(T) (on the 1 that gave a value). No scored case had Rh or Ir. The double hybrid ωB97M(2) can break down on Ni and Co complexes: it gives 4.0 eV for Ni(CO)4 → Ni + 4 CO, over twice CCSD(T)'s 1.9. No scored case had Co.", "enthalpy_at_25_°C_eV": {"ωB97M-V": 1.56, "ωB97M(2)": 2.49}}}, "doses": [{"dose": "Ni(EtCp)2", "sum": "Ni(EtCp)2(g) → Ni(s) + 2 cyclo[C(CHCH3)CHCHCHCH](g) + H2(g)", "steps": [{"step": "Ni(EtCp)2(g) → Ni(EtCp)2*", "rev-vdW-DF2": [-1.56, 0.0, 3.7, 3.7, 3.6], "r²SCAN+rVV10": [-1.45, 0.0, 3.7, 3.7, 3.6], "optB88-vdW": [-1.65, 0.0, 3.7, 3.7, 3.6], "RPBE": [-0.11, 0.0, -3.0, -3.0, -2.9]}, {"step": "Ni(EtCp)2* → Ni(cyclo[C(CHCH3)CHCHCHCH])(EtCp)* + H*", "rev-vdW-DF2": [-1.51, 0.62, 8.2, 9.0, 9.7], "r²SCAN+rVV10": [-1.64, 0.68, 7.5, 8.5, 9.2], "optB88-vdW": [-1.59, 0.62, 8.1, 9.0, 9.7], "RPBE": [-0.67, 0.62, 8.2, 9.1, 9.7], "bonds_at_the_saddle": "C–H 1.62 Å", "log10_prefactor": 14.5}, {"step": "Ni(cyclo[C(CHCH3)CHCHCHCH])(EtCp)* → Ni(EtCp)* + cyclo[C(CHCH3)CHCHCHCH]*", "rev-vdW-DF2": [-0.72, 0.05, 12.0, 12.1, 12.2], "r²SCAN+rVV10": [-0.71, 0.05, 12.0, 12.1, 12.2], "optB88-vdW": [-0.6, 0.04, 12.1, 12.2, 12.3], "RPBE": [-0.84, 0.02, 12.4, 12.4, 12.4], "bonds_at_the_saddle": "Ni–C 2.87 Å", "log10_prefactor": 12.5}, {"step": "Ni(EtCp)* → Ni(cyclo[C(CHCH3)CHCHCHCH])* + H*", "rev-vdW-DF2": [-0.09, 0.93, 5.0, 6.5, 7.6], "r²SCAN+rVV10": [-0.2, 0.99, 4.4, 6.0, 7.2], "optB88-vdW": [-0.13, 0.92, 5.1, 6.6, 7.7], "RPBE": [0.06, 0.94, 4.9, 6.4, 7.5], "bonds_at_the_saddle": "C–H 1.63 Å", "log10_prefactor": 14.7}, {"step": "Ni(cyclo[C(CHCH3)CHCHCHCH])* → Ni* + cyclo[C(CHCH3)CHCHCHCH]*", "rev-vdW-DF2": [0.05, 0.06, 11.7, 11.8, 11.9], "r²SCAN+rVV10": [0.06, 0.09, 11.4, 11.6, 11.7], "optB88-vdW": [0.06, 0.07, 11.7, 11.8, 11.9], "RPBE": [0.02, 0.07, 11.6, 11.7, 11.8], "bonds_at_the_saddle": "Ni–C 2.65 Å", "log10_prefactor": 12.4}, {"step": "cyclo[C(CHCH3)CHCHCHCH]* → cyclo[C(CHCH3)CHCHCHCH](g)", "times": "2", "rev-vdW-DF2": [2.21, 2.21, -4.0, 0.0, 2.8], "r²SCAN+rVV10": [2.45, 2.45, -6.5, -2.1, 1.0], "optB88-vdW": [2.22, 2.22, -4.1, -0.1, 2.7], "RPBE": [0.88, 0.88, 10.2, 11.7, 12.7], "log10_prefactor": 19.4}, {"step": "2 H* → H2*", "rev-vdW-DF2": [0.52, 1.32, 0.0, 2.3, 3.9], "r²SCAN+rVV10": [0.79, 1.58, -2.8, 0.0, 1.9], "optB88-vdW": [0.54, 1.36, -0.5, 1.9, 3.5], "RPBE": [0.45, 1.36, -0.5, 1.9, 3.5], "bonds_at_the_saddle": "H–H 1.08 Å", "log10_prefactor": 13.9}, {"step": "H2* → H2(g)", "rev-vdW-DF2": [0.05, 0.05, 11.3, 11.2, 11.1], "r²SCAN+rVV10": [0.04, 0.04, 11.4, 11.3, 11.2], "optB88-vdW": [0.06, 0.06, 11.1, 11.1, 11.0], "RPBE": [-0.02, 0.0, 12.0, 11.8, 11.6], "log10_prefactor": 11.6}, {"step": "Ni* → Ni(s)", "reaction_energy_eV": {"rev-vdW-DF2": 0.28, "r²SCAN+rVV10": 0.28, "optB88-vdW": 0.23, "RPBE": 0.4}}]}]}, "competing_reactions": {"fastest_steps_of_each_reactant_and_ligand": {"Ni(EtCp)2*": [{"step": "Ni(EtCp)2* → Ni(cyclo[C(CHCH3)CHCHCHCH])(EtCp)* + H*", "values": "as above"}, {"step": "Ni(EtCp)2* → Ni(EtCp)2(g)", "rev-vdW-DF2": [1.56, 1.56, 4.3, 7.1, 8.9], "r²SCAN+rVV10": [1.45, 1.45, 5.4, 8.0, 9.7], "optB88-vdW": [1.65, 1.65, 3.4, 6.2, 8.2], "RPBE": [0.11, 0.11, 13.0, 13.1, 13.1], "log10_prefactor": 20.7}, {"step": "Ni(EtCp)2* → Ni(EtCp)* + (EtCp)*", "note": "Its top isn't a converged saddle, but is held where a learned potential's was.", "rev-vdW-DF2": [-1.87, 0.8, 5.4, 6.8, 7.8], "r²SCAN+rVV10": [-1.85, 0.81, 5.2, 6.7, 7.7], "optB88-vdW": [-1.85, 0.73, 6.1, 7.3, 8.3], "RPBE": [-1.41, 0.77, 5.6, 7.0, 7.9], "log10_prefactor": 13.8}], "SiH4*": [{"step": "SiH4* → SiH4(g)", "rev-vdW-DF2": [0.21, 0.21, 12.0, 12.1, 12.2], "r²SCAN+rVV10": [0.2, 0.2, 12.0, 12.2, 12.3], "optB88-vdW": [0.26, 0.26, 11.4, 11.7, 11.9], "RPBE": [-0.09, 0.0, 13.0, 13.1, 13.1], "log10_prefactor": 14.0}, {"step": "SiH4* → SiH3* + H*", "rev-vdW-DF2": [-0.73, 0.81, 3.7, 5.1, 6.1], "r²SCAN+rVV10": [-0.96, 0.76, 4.3, 5.5, 6.5], "optB88-vdW": [-0.71, 0.89, 2.9, 4.5, 5.5], "RPBE": [-0.6, 0.96, 2.2, 3.8, 5.0], "bonds_at_the_saddle": "Si–H 1.74 Å", "log10_prefactor": 12.3}], "H2*": [{"step": "H2* → H2(g)", "values": "as above"}, {"step": "H2* → 2 H*", "rev-vdW-DF2": [-0.52, 0.8, 1.8, 3.0, 3.9], "r²SCAN+rVV10": [-0.79, 0.79, 1.9, 3.2, 4.0], "optB88-vdW": [-0.54, 0.83, 1.5, 2.8, 3.7], "RPBE": [-0.45, 0.91, 0.6, 2.1, 3.1], "bonds_at_the_saddle": "H–H 1.08 Å", "log10_prefactor": 10.1}], "(EtCp)*": [{"step": "(EtCp)* → cyclo[C(CHCH3)CHCHCHCH]* + H*", "rev-vdW-DF2": [-0.36, 0.75, 5.7, 6.8, 7.6], "r²SCAN+rVV10": [-0.5, 0.72, 5.9, 7.0, 7.8], "optB88-vdW": [-0.33, 0.8, 5.1, 6.3, 7.2], "RPBE": [-0.09, 0.98, 3.2, 4.7, 5.9], "bonds_at_the_saddle": "C–H 1.56 Å", "log10_prefactor": 13.3}]}, "the_precursor_alone": {"about": "One dose and purge of the precursor on the clean face at 400 °C, in rev-vdW-DF2's simulation.", "gases_given_off_less_taken_up_per_nm2": {"cyclo[C(CHCH3)CHCHCHCH](g)": 1600, "Ni(EtCp)2(g)": -820, "H2(g)": 770, "EtCpH(g)": 52, "cyclo[C(CH2CH3)CH2CH2CH2CH](g)": 0.013}, "left_on_each_nm2": {"Ni*": 16, "cyclo[C(CHCH)CCCHCH]*": 0.065}, "one_of_its_routes": "Ni(EtCp)2(g) → Ni(s) + 2 cyclo[C(CHCH3)CHCHCHCH](g) + H2(g)", "steps": [{"step": "Ni(EtCp)2(g) → Ni(EtCp)2*", "values": "as above"}, {"step": "Ni(EtCp)2* → Ni(cyclo[C(CHCH3)CHCHCHCH])(EtCp)* + H*", "values": "as above"}, {"step": "Ni(cyclo[C(CHCH3)CHCHCHCH])(EtCp)* → Ni(EtCp)* + cyclo[C(CHCH3)CHCHCHCH]*", "values": "as above"}, {"step": "Ni(EtCp)* → Ni(cyclo[C(CHCH3)CHCHCHCH])* + H*", "values": "as above"}, {"step": "Ni(cyclo[C(CHCH3)CHCHCHCH])* → Ni* + cyclo[C(CHCH3)CHCHCHCH]*", "values": "as above"}, {"step": "cyclo[C(CHCH3)CHCHCHCH]* → cyclo[C(CHCH3)CHCHCHCH](g)", "times": "2", "values": "as above"}, {"step": "2 H* → H2*", "values": "as above"}, {"step": "H2* → H2(g)", "values": "as above"}, {"step": "Ni* → Ni(s)", "values": "as above"}]}, "by_thermodynamics": {"about": "Each reactant's most favourable overall reaction by itself or with the film, whatever its rate, among the calculated solids and this network's gases, by rev-vdW-DF2's free energy at 300 °C.", "Ni(EtCp)2": {"reaction": "15 NiSi2(s) + Ni(EtCp)2(g) → 16 NiSi(s) + 14 SiC(s) + 9 H2(g)", "electronic energy, and free energy at 200, 300 and 400 °C with each gas at 1 bar, in eV": {"rev-vdW-DF2": [-9.61, -14.82, -15.48, -16.17], "r²SCAN+rVV10": [-8.69, -13.9, -14.57, -15.25], "optB88-vdW": [-11.06, -16.27, -16.93, -17.62], "RPBE": [-4.65, -9.86, -10.52, -11.21]}, "agreement": "The functionals agree on the sign at 300 °C, where they differ by up to 6.41 eV, or 45% of its mean size."}, "SiH4": {"reaction": "SiH4(g) → Si(s) + 2 H2(g)", "electronic energy, and free energy at 200, 300 and 400 °C with each gas at 1 bar, in eV": {"rev-vdW-DF2": [-0.24, -0.74, -0.84, -0.94], "r²SCAN+rVV10": [-0.18, -0.69, -0.78, -0.88], "optB88-vdW": [-0.2, -0.7, -0.8, -0.9], "RPBE": [0.0, -0.51, -0.6, -0.7]}, "agreement": "The functionals agree on the sign at 300 °C, where they differ by up to 0.24 eV, or 32% of its mean size."}, "H2": "none"}, "decomposition_in_the_gas": {"method": "Single points in Gaussian bases in our DFT code, on PBE0-D3(BJ) structures, for the single steps that a search with the learned potential OrbMol-v2 found likeliest. Saddles have transition-state theory's rates, and bonds that break without one a ceiling, from rejoining at every collision. The rates are for 10 Pa of the vapour in 100 Pa of N2, and are forward ones alone, so less is lost where the products rejoin. Surfaces, chains and routes of several steps aren't counted, and can be far faster. Against 5 measured rates of silanes' and aluminium alkyls' eliminations at high pressure, the rates were off by a mean factor of 18.1 in ωB97M-V, 19.8 in PBE0-D3(BJ) and 86.0 in r²SCAN-D4. As free-energy barriers, in ωB97M-V, 8 differences between them of over 0.2 eV (0.68 on average) were 29% off, and 100% had the right sign. So ωB97M-V missed our pass mark (tenfold, with differences under 50% off and 85% right in sign). No transition metal's rate was checked, nor the slowing at low pressure. These rates aren't in the simulation.", "Ni(EtCp)2": {"fastest_at_400_°C": "Ni(EtCp)2 → NiH(EtCp) + cyclo[C(CHCH3)CHCHCHCH]", "log10 of a ceiling on the calculated channels' forward rate per second at 200, 300 and 400 °C": {"ωB97M-V": [-12.8, -8.1, -4.6], "PBE0-D3(BJ)": [-11.4, -7.0, -3.7], "r²SCAN-D4": [-8.5, -4.0, -0.8], "ωB97M(2)": [-11.2, -6.0, -2.4]}}, "SiH4": {"fastest_at_400_°C": "SiH4 → SiH2 + H2", "doubts": ["This molecule is one of the check's. At 837 °C and high pressure, ωB97M-V's rate for single molecules is 7.4 times too slow."], "log10 of the calculated channels' forward rate per second at 200, 300 and 400 °C": {"ωB97M-V": [-13.9, -9.4, -6.3], "PBE0-D3(BJ)": [-14.8, -10.2, -6.9], "r²SCAN-D4": [-15.2, -10.5, -7.2], "ωB97M(2)": [-14.9, -10.2, -7.0], "CCSD(T)": [-14.4, -9.8, -6.7]}}, "H2": {"fastest_at_400_°C": "H2 → 2 H", "log10 of a ceiling on the calculated channels' forward rate per second at 200, 300 and 400 °C": {"ωB97M-V": [-39.8, -31.6, -25.8], "PBE0-D3(BJ)": [-38.0, -30.1, -24.5], "r²SCAN-D4": [-39.4, -31.3, -25.6], "ωB97M(2)": [-39.8, -31.6, -25.8], "CCSD(T)": [-40.2, -31.9, -26.1]}}}}, "simulated_growth": {"about": "Simulated every 25 °C. Growth is the metal's atoms a nm² in the last cycle, and counts from 0.15. It's unlimited, as in chemical vapour deposition, if it's over 30 or if a dose of the precursor by itself still deposits over a quarter as much after 200 to 1,900 s of it, on the shared steps, which lack any traps or routes that this cycle's add. That deposit may then still be changing, by tenfold or more. What one reactant deposits otherwise is named at about that share, and etching is a net loss of the metal. Such rates assume an endless supply of gas. Self-limited growth needn't be saturated, since the cycle may clear the residues that stop a reactant by itself. A window is where growth is self-limited, the metal's share of the deposit is within 9 at.% of the film's, the precursor doesn't go on depositing with its residues, and no foreign solid is named. One is named only if it's favoured at the end of every dose (in unlimited growth, of the precursor's), among the elements and the incomplete set of compounds, nearly all binary, that were calculated. The face also has to hold over one atom a nm² of each of its foreign elements, even if only in whole ligands, so a solid may be favoured within a window too. Of several, the one that gains most for each of its atoms is named, though another may be more stable. Where the cycles swing, and no solid passes that test in all of them, one that passes it in over half of them is named. Wherever growth passed those tests as self-limited, up to five cycles were also run with the precursor's dose 100 times as long, and likewise with that of any co-reactant with Al or Zn. The precursor's part of a deposit is its metal, and that co-reactant's is all the rest. Unless that part was then under 4.5 atoms a nm², or under 7.5 times the usual growth, whole runs followed with the dose 10 and 100 times as long, and one that swings gives its mean. A rise from one length to the next is steep if each usual dose's length adds over 0.15 atoms a nm², and over a quarter of the usual growth. Growth doesn't count as self-limited where that part passes 45 atoms a nm² (80 for the precursor on a metal, with a co-reactant of Si or B, or with one of Al or Zn where the precursor alone deposits under 0.15) with or after a steep rise, even if it then levels off. Where the hundredfold dose gave under 45, but over 13.5 and over 22.5 times the usual growth, a dose 1,000 times as long was run too, which counts only if its own rise is steep. All those runs start from the clean face, which a longer dose can poison sooner, so a rise can be missed. The amounts are given up to 400 °C, and not for the further runs. All four functionals put every checked deposition from a halide, a carbonyl or RuO4 too far uphill, by about half of its enthalpy's mean size, so a lack of growth, or etching, may be false even where they agree.", "doubt": "Any metal from the precursor by itself grows at this compound face's rates, though it would soon cover the face, so such growth may be false. The precursor's carbon has no sink in the model's main runs, so any that stays shuts the face, and limits the growth by assumption. A lack of deposition by the precursor alone, or a window's upper end, is therefore no sign that it's stable. In the other limit, if its carbon can also become graphite with no barrier, which may be too easy, the precursor alone first goes on depositing at 150 °C in rev-vdW-DF2. Only bare C atoms and chains become graphite, so any other fragments can jam the face, and delay that by over 100 K. Growth counts as self-limited at 500 to 625 °C in r²SCAN+rVV10, though it's unlimited at a lower temperature. Only thresholds tell the two apart, so it may still rise in step with the dose. At 100 °C in optB88-vdW, where no growth is given, Ni starts to deposit within 200 more cycles, though perhaps not as the pure film. A functional was run so long at one temperature at most, so growth may start late at others too. Near or below the simulated amounts of Ni*, DFT's layers rebuild the face or react, so their saturation is unsure, and a real face may go on reacting.", "rev-vdW-DF2": {"outcomes": {"50 to 125 °C": "no growth of NiSi2", "150 to 225 °C": "unlimited growth, off the film's composition", "250 to 350 °C": "unlimited growth, off the film's composition, with solid C favoured", "375 to 425 °C": "unlimited growth, off the film's composition", "450 to 550 °C": "unlimited growth, off the film's composition, with solid C favoured", "575 to 650 °C": "unlimited growth, off the film's composition, with solid C favoured; a dose converts or removes nearly all of the main solid within reach, so the amounts may depend on that assumed depth"}, "°C": [100, 150, 200, 250, 300, 350, 400], "Ni in a cycle": [0.066, 0.21, 2.0, 13, 68, 270, 750], "Si in a cycle": [0, 0.017, 0.12, 0.53, 1.8, 5.1, 13], "Ni from the precursor alone, with no sink for its carbon": [0.02, 0.21, 2.0, 13, 68, 270, 760], "Ni from the precursor alone, if its residues can form solids, and its carbon graphite, with no barrier": [0.02, 0.21, 2.0, 13, 68, 270, 750], "still_changing_in_the_last_cycle": "75 °C", "earlier_cycles_that_did_grow_where_the_last_doesn't,_if_ten_or_more": {"125 °C": 41}, "C left in broken ligands by its first dose": [18, 17, 15, 14, 7.8, 2.4, 0.48], "at_125_°C_where_the_cycles_give_no_growth": {"left_on_each_nm2": {"Ni*": 14, "H*": 2.5, "cyclo[C(CHCH3)CHCHCHCH]*": 2.1, "Ni(cyclo[C(CHCH3)CHCHCHCH])*": 0.36}, "most_limiting_step": "cyclo[C(CHCH3)CHCHCHCH]* → cyclo[C(CHCH3)CHCHCHCH](g), in the dose and purge of Ni(EtCp)2. Its barrier on the bare face is 2.21 eV. Made ten times faster both ways, it raises the growth a few cycles later from 0.037 to 0.19, the most of 12 tried that pile up no residue. Over the last 20 of 200 more cycles the mean growth is 0.17 with that haste, and 0.069 without."}}, "r²SCAN+rVV10": {"outcomes": {"50 to 175 °C": "no growth of NiSi2", "200 to 300 °C": "self-limited growth, off the film's composition", "325 °C": "self-limited growth, off the film's composition, with solid C favoured; a dose converts or removes nearly all of the main solid within reach, so the amounts may depend on that assumed depth", "350 to 475 °C": "unlimited growth, off the film's composition, with solid C favoured; a dose converts or removes nearly all of the main solid within reach, so the amounts may depend on that assumed depth", "500 to 625 °C": "self-limited growth, with solid SiC favoured", "650 °C": "growth, with solid SiC favoured; the deposit rises steeply with a longer dose of Ni(EtCp)2, to several layers"}, "°C": [100, 150, 200, 250, 300, 350, 400], "Ni in a cycle": [0, 0.046, 0.35, 1.8, 7.3, 21, 42], "Si in a cycle": [0, 0.027, 0.2, 0.87, 3.4, 10, 27], "Ni from the precursor alone, with no sink for its carbon": [0, 0.0096, 0.02, 0.14, 1.1, 6.1, 22], "Ni from the precursor alone, if its residues can form solids, and its carbon graphite, with no barrier": [0, 0.0096, 0.02, 0.14, 1.1, 6.1, 22], "atoms a nm² in a cycle with longer doses of Ni(EtCp)2": {"250 °C": {"times as long": [1, 10, 100], "Ni": [1.8, 2.2, 14], "Si": [0.87, 0.83, 0.83]}, "275 °C": {"times as long": [1, 10, 100], "Ni": [3.7, 4.7, 40], "Si": [1.8, 1.7, 1.7]}, "300 °C": {"times as long": [1, 10, 100], "Ni": [7.3, 11, 100], "Si": [3.4, 3.4, 3.4]}, "325 °C": {"times as long": [1, 10, 100], "Ni": [13, 25, 250], "Si": [6.2, 6.2, 6.2]}}, "still_changing_in_the_last_cycle": "125 and 475 to 550 °C", "C left in broken ligands by its first dose": [18, 18, 18, 15, 11, 5.6, 5.2], "at_175_°C_where_the_cycles_give_no_growth": {"left_on_each_nm2": {"H*": 5.7, "cyclo[C(CHCH3)CHCHCHCH]*": 2.4}, "most_limiting_step": "SiH4* → SiH3* + H*, in the dose and purge of SiH4. Its barrier on the bare face is 0.76 eV. Made ten times faster both ways, it raises the growth a few cycles later from 0.14 to 0.53, the most of 11 tried that pile up no residue. Over the last 20 of 200 more cycles the mean growth is 0.53 with that haste, and 0.14 without."}}, "optB88-vdW": {"outcomes": {"50 to 100 °C": "no growth of NiSi2", "125 to 225 °C": "unlimited growth, off the film's composition", "250 to 325 °C": "unlimited growth, off the film's composition, with solid C favoured", "350 to 500 °C": "unlimited growth, off the film's composition", "525 to 650 °C": "unlimited growth, off the film's composition, with solid C favoured"}, "°C": [100, 150, 200, 250, 300, 350, 400], "Ni in a cycle": [0.04, 0.92, 7.1, 44, 200, 740, 2000], "Si in a cycle": [0, 0.0052, 0.059, 0.31, 1.1, 3.2, 8.4], "Ni from the precursor alone, with no sink for its carbon": [0.098, 0.92, 7.1, 44, 200, 740, 2000], "Ni from the precursor alone, if its residues can form solids, and its carbon graphite, with no barrier": [0.098, 0.92, 7.1, 44, 200, 740, 2000], "still_changing_in_the_last_cycle": "75 to 100 °C", "earlier_cycles_that_did_grow_where_the_last_doesn't,_if_ten_or_more": {"100 °C": 40}, "C left in broken ligands by its first dose": [24, 17, 13, 13, 7.0, 1.6, 0.19], "at_100_°C_where_the_cycles_give_no_growth": {"left_on_each_nm2": {"Ni*": 13, "H*": 7.4, "cyclo[C(CHCH3)CHCHCHCH]*": 3.1}, "Ni in a cycle, as the mean of the last 20 of 200 more": 0.18, "most_limiting_step": "None was confirmed. Making (EtCp)* + H* → EtCpH* ten times faster both ways raises the growth a few cycles later from 0.031 to 0.24, the most of 7 tried that pile up no residue, but that gain fades. Over the last 20 of 200 more cycles the mean growth is 0.22 with that haste, and 0.18 without. No other step was followed so long."}}, "RPBE": {"outcomes": {"50 to 650 °C": "no growth of NiSi2"}, "°C": [100, 150, 200, 250, 300, 350, 400], "Ni in a cycle": [0, 0, 0, 0, 0, 0, 0], "Si in a cycle": [0, 0, 0, 0, 0, 0, 0], "Ni from the precursor alone, with no sink for its carbon": [0, 0, 0, 0, 0, 0, 0], "Ni from the precursor alone, if its residues can form solids, and its carbon graphite, with no barrier": [0, 0, 0, 0, 0, 0, 0], "still_changing_in_the_last_cycle": "525 and 650 °C", "C left in broken ligands by its first dose": [0, 0, 0, 0, 0, 0, 0], "at_400_°C_where_the_cycles_give_no_growth": {"left_on_each_nm2": {"Si*": 1.5}, "most_limiting_step": "Ni(EtCp)2* → Ni(cyclo[C(CHCH3)CHCHCHCH])(EtCp)* + H*, in the dose and purge of Ni(EtCp)2. Its barrier on the bare face is 0.62 eV. Made ten times faster both ways, it raises the growth a few cycles later from 1.2e-05 to 0.00012, the most of 11 tried that pile up no residue. Over the last 20 of 200 more cycles the mean growth is 0.00012 with that haste, and 1.2e-05 without."}}, "rev-vdW-DF2, if every adsorbate crowds every other": {"50 to 425 °C": "no growth of NiSi2", "450 to 475 °C": "self-limited growth, off the film's composition", "500 to 525 °C": "self-limited growth, off the film's composition; a dose converts or removes nearly all of the main solid within reach, so the amounts may depend on that assumed depth", "550 to 575 °C": "unlimited growth, off the film's composition; a dose converts or removes nearly all of the main solid within reach, so the amounts may depend on that assumed depth", "600 to 650 °C": "unlimited growth, with solid C favoured; a dose converts or removes nearly all of the main solid within reach, so the amounts may depend on that assumed depth"}}, "one_simulated_cycle": {"about": "Cycle 100 of rev-vdW-DF2's simulation at 150 °C, on each nm². Only the largest amounts are given.", "doses": [{"dose": "Ni(EtCp)2", "gases_given_off_less_taken_up": {"cyclo[C(CHCH3)CHCHCHCH](g)": 0.42, "Ni(EtCp)2(g)": -0.21, "H2(g)": 0.056}, "left_after_its_purge": {"Ni*": 16, "Ni(cyclo[C(CHCH3)CHCHCHCH])*": 2.0, "H*": 1.7, "cyclo[C(CHCH3)CHCHCHCH]*": 0.071}, "change_in_solids": {"Ni(s)": 0.24}}, {"dose": "SiH4", "gases_given_off_less_taken_up": {"H2(g)": 0.11, "SiH4(g)": -0.017}, "left_after_its_purge": {"Ni*": 16, "Ni(cyclo[C(CHCH3)CHCHCHCH])*": 2.0, "H*": 1.6}, "change_in_solids": {"Ni(s)": -0.057}}, {"dose": "H2", "gases_given_off_less_taken_up": {"H2(g)": 0.081}, "left_after_its_purge": {"Ni*": 16, "Ni(cyclo[C(CHCH3)CHCHCHCH])*": 2.0, "H*": 1.4}, "change_in_solids": {}}]}, "simulated_window_up_to_400_°C": {"rev-vdW-DF2": "none", "r²SCAN+rVV10": "none", "optB88-vdW": "none", "RPBE": "none", "agreement": "No functional has one.", "rev-vdW-DF2, if every adsorbate crowds every other": "none", "self-limited growth, without the window's other conditions": {"rev-vdW-DF2": "none", "r²SCAN+rVV10": "200 to 325 °C", "optB88-vdW": "none", "RPBE": "none"}}}